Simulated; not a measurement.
{"formula": "SrCrSi4O10", "space_group": "P4/ncc", "property": "orbital make-up of the electronic states", "method": {"name": "r²SCAN+U (U = 1 eV on Cr), with Löwdin's projections of the states", "program": "our DFT code", "known_error": "In our tests on eleven compounds of Cr to Ni, VASP's U, which acts on other orbitals than our DFT code's, gave the d states 1 to 9 points more of the valence edge, in one made the lowest empty state another band's, and moved the d states' centre up by up to 0.4 eV and the anion's p down by up to 0.6 in the five where those were compared, while another choice of orbitals often changes a share by 10 to 60% of itself."}, "notes": ["Our DFT code projects the states on free atoms' orbitals, made orthogonal by Löwdin's method, and our own script averages over energy, so counts and shares are approximate.", "A shell's centre is the mean energy of the middle 80% of its filled states, over all its element's atoms, and its marks are the means around their 10% and 90% points. Its count includes its share of the bonds, so a formally empty shell has one too.", "What a shell has below the lowest energy that is counted, as in the 2s bands of N, O and F, is left out, so its count can be short.", "Energies are from the valence-band top, and states are counted down to −12 eV. A shell may have gaps between its marks, so its centre is a mean and needn't be a level. Weight in a distant band can pull a mark far out, and the centre too.", "The U lowers the filled states of the shell that it acts on and raises the empty ones, so these figures depend on its size.", "The shares of the highest filled and the lowest empty state are means over any states that are degenerate with them. Those within 0.3 eV can differ, since a flatter band nearby can outweigh that state.", "The empty d shell of Sr is projected on for the shares, and not for the counts.", "The d shell of Sr is wide enough to take in part of the neighbours' states, so its weight in the filled states can be too high.", "The remaining notes are on the crystal's structure and ground state.", "In our tests on oxides, the gap in r²SCAN with a U missed measured ones by 0.5 eV on average, and was about as often too wide as too narrow.", "r²SCAN+U can choose the wrong magnetic order, or give one to a crystal that really has none."], "caution": "Some of these results are doubtful; see the notes after them.", "structure": {"origin_choice": 2, "cell": {"a": 7.469, "c": 15.612}, "sites": [["Sr", "4b", 0.75, 0.25, 0], ["Cr", "4c", 0.25, 0.25, 0.0859], ["Si", "16g", 0.0089, 0.0731, 0.3494], ["O", "8f", 0.5365, 0.4635, 0.25], ["O", "16g", 0.0018, 0.2114, 0.8685], ["O", "16g", 0.0105, 0.1318, 0.0858]], "relaxed_in": "r²SCAN+U (U = 1 eV on Cr)", "starting_structure": "a measured one from the Crystallography Open Database"}, "values": {"filled_shells": {"Cr 3d": {"electrons_per_atom": 4.4, "centre_eV": -0.78, "lower_mark_eV": -4.7, "upper_mark_eV": 0.0}, "Si 3p": {"electrons_per_atom": 0.9, "centre_eV": -6.77, "lower_mark_eV": -9.5, "upper_mark_eV": -3.8}, "O 2p": {"electrons_per_atom": 5.2, "centre_eV": -4.77, "lower_mark_eV": -8.9, "upper_mark_eV": -2.6}}, "shares_within_0.3_eV_of_the_valence_band_top_percent": {"Cr 3d": 81, "O 2p": 13, "Si 3p": 1, "Sr 4d": 1, "the rest": 5}, "shares_within_0.3_eV_of_the_conduction_band_bottom_percent": {"Cr 3d": 19, "Si 3p": 6, "O 2p": 3, "Sr 4d": 2, "the rest": 71}, "shares_of_the_highest_filled_state_percent": {"Cr 3d": 74, "O 2p": 21, "Si 3p": 2, "Sr 4d": 1, "the rest": 3}, "shares_of_the_lowest_empty_state_percent": {"Cr 3d": 16, "Si 3p": 4, "Sr 4d": 1, "O 2p": 1, "the rest": 78}}, "ground_state": {"method": "r²SCAN+U", "program": "our DFT code", "energy_above_hull_meV_per_atom": 3, "magnetic_order": "antiferromagnetic", "kind_of_order_is_decided_in_this_method": false}, "notes_on_the_results": {"notes": ["The rest of the states lies in shells that aren't named, such as most elements' outer s, or in no orbital, as between the atoms. At the conduction-band bottom it is so large that the named shells are a poor description. Most metals' empty p shells aren't projected on, so their neighbours' counts and shares take in part of that weight.", "The remaining notes are on the crystal's structure and ground state.", "The lowest calculated mixture of competing phases rests on the fitted energy of Cr, with which that metal's compounds are usually off by 0.1 eV for each of its atoms, and seldom by over 0.3. Alloys and other metal-rich compounds of Cr are left out in r²SCAN+U, and one of them might lower the mixture.", "The magnetic order is undecided, since the lowest states are too close to rank with confidence.", "The gap depends on the order: in r²SCAN+U and on the same k-points, another state, with a net moment of 2.0 μB per formula unit, has a gap that is 0.13 eV narrower.", "The electrons with a U may settle in several states, and this is the lowest that a search found in this cell."]}, "run_times": {"this_property": ["Our DFT code, r²SCAN+U single point with density of states, 2 runs (64 atoms, 48 k-points, 256-point k-mesh for the density of states, spin-polarised): 13 min each on 16 vCPUs (AMD EPYC).", "Of these, the runs added for the analysis of the shells (methods run: r²SCAN+U) used 3.4 vCPU-hours.", "Of these, the runs added for the analysis of the band edges (methods run: r²SCAN+U) used 3.4 vCPU-hours.", "A calculation may also rest on runs that weren't added for it."]}}